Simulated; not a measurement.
{"formula": "CuSc2InS4", "space_group": "Cmcm", "property": "effective masses", "method": {"name": "r²SCAN without spin–orbit coupling or phonons, as the bare bands' conductivity masses, averaged over each edge's carriers at 300 K", "program": "The DFT code and BoltzTraP2 26.3.1"}, "notes": ["A carrier's mass is the harmonic mean over directions.", "The distance to the next band is the least at one k-point, among the states within 0.1 eV of the edge.", "Coordinates of k are in the reciprocal axes of the conventional cell.", "The remaining notes are on the crystal's structure and ground state.", "r²SCAN puts Cu's and Ag's filled d levels too high, so such a compound's gap is typically 0.6 to 1.1 eV too narrow, and can close."], "caution": "Some of these results are doubtful; see the notes after them.", "values": {"electron_mass_mₑ": 0.73, "electron_masses_by_direction_mₑ": {"along a": 0.38, "along b": 1.2, "along c": 1.4}, "electron_density_of_states_mass_mₑ": 0.81, "effective_density_of_conduction_states_at_300_K_per_cm3": 1.8e+19, "conduction_bottom_at": "zone-boundary point k = (0, 1, 0)", "distance_to_the_next_conduction_band_eV": 0.08, "hole_mass_mₑ": 0.51, "hole_masses_by_direction_mₑ": {"along b": 0.35, "along a": 0.47, "along c": 1.2}, "hole_density_of_states_mass_mₑ": 0.54, "effective_density_of_valence_states_at_300_K_per_cm3": 9.9e+18, "valence_top_at": "Γ", "distance_to_the_next_valence_band_eV": 0.26}, "structure": {"cell": {"a": 3.753, "b": 12.985, "c": 13.232}, "sites": [["Cu", "4c", 0, 0.1678, 0.25], ["Sc", "8f", 0, 0.3671, 0.5633], ["In", "4c", 0, 0.8912, 0.25], ["S", "4a", 0, 0, 0], ["S", "4c", 0, 0.5671, 0.25], ["S", "8f", 0, 0.2609, 0.105]], "relaxed_in": "r²SCAN", "starting_structure": "a calculated one from the Alexandria database"}, "ground_state": {"method": "r²SCAN", "program": "dft", "energy_above_hull_meV_per_atom": 77, "magnetic_order": "none"}, "notes_on_the_results": {"notes": ["The gap of these bands, 0.28 eV, is well under HSE06's with spin–orbit coupling, 0.75, so their edges may be other states than the real ones, or have other shapes."], "on_the_method": {"known_error": "These bands' gap is far from HSE06's, which our tests don't cover, and a light band's mass can then be off by a factor of two or more."}}, "run_times": {"this_property": ["r²SCAN single point with band energies, 6 runs (16 atoms, 80 k-points): from 8 s (bands at 50 k-points) to 27 s (bands at 320 k-points) on 16 vCPUs (AMD EPYC), summing to 1.7 min.", "BoltzTraP2, band interpolation and Boltzmann transport (16 atoms, 4 bands, 434 irreducible k-points): 17 s on 4 vCPUs (AMD EPYC).", "Together these used 29 vCPU-minutes."]}}